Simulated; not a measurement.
{"formula": "Gd(NO3)(OH)2", "space_group": "P2_1", "property": "piezoelectric response", "method": {"name": "r²SCAN+rVV10, from the Berry phases and stresses of strained cells, the Born charges and the vibrations at Γ, at 0 K, with those charges from Berry phases, and with the electronic permittivity in HSE06, in its magnetic order and averaged over that order's domains", "program": "dft", "known_error": "In our tests of r²SCAN on three crystals like wurtzite, d₃₃ was 2 to 20% from the measured one, and a soft crystal's coefficients, or those whose electrons' and atoms' parts largely cancel, can be much further off; none of those tests was on a magnet."}, "notes": ["Perturbation theory here doesn't take r²SCAN with spin, so the electronic permittivity, on which k² and g rest in part, is HSE06's. In our tests HSE06's electronic permittivity was 5% below the measured one in MnO, and 7 to 25% below PBEsol+U's in four oxides. The H nuclei's zero-point motion is left out, and can change the response greatly where a hydrogen bond is short or a group of atoms turns easily.", "The coefficients are the independent ones of one structural domain, in Voigt's notation, with x along a and y in the plane of a and b. e is for a held strain, and d for a free crystal. Both change sign in the inverted crystal.", "The remaining notes are on the crystal's structure and ground state.", "The gap in r²SCAN+rVV10 is typically 20 to 30% too narrow, by our tests.", "r²SCAN+rVV10 can choose the wrong magnetic order, or give one to a crystal that really has none."], "structure": {"cell": {"a": 6.245, "b": 3.71, "c": 7.663, "beta": 97}, "sites": [["Gd", "2a", 0.2362, 0, 0.4059], ["N", "2a", 0.28, 0.3772, 0.0686], ["H", "2a", 0.0999, 0.9968, 0.7613], ["H", "2a", 0.3337, 0.4795, 0.6909], ["O", "2a", 0.0229, 0.0049, 0.6437], ["O", "2a", 0.1546, 0.115, 0.0773], ["O", "2a", 0.3138, 0.5116, 0.9296], ["O", "2a", 0.3742, 0.4974, 0.2146], ["O", "2a", 0.3766, 0.4942, 0.574]], "relaxed_in": "r²SCAN+rVV10", "starting_structure": "a measured one from the Crystallography Open Database"}, "values": {"largest_longitudinal_e_C_per_m2": 0.35, "largest_longitudinal_d_pC_per_N": 3.7, "largest_shear_d_pC_per_N": 6.2, "size_of_hydrostatic_d_pC_per_N": 3.3, "largest_longitudinal_g_mV_m_per_N": 54.5, "largest_thickness_coupling_k2_percent": 1.6, "largest_shear_thickness_coupling_k2_percent": 1.7, "largest_clamped_film_e31f_C_per_m2": 0.27, "largest_harvesting_figure_GPa": 0.96, "e_C_per_m2": {"e14": 0.02, "e16": 0.0, "e21": 0.12, "e22": 0.28, "e23": 0.32, "e25": -0.1, "e34": 0.17, "e36": -0.06}, "d_pC_per_N": {"d14": 0.7, "d16": 0.1, "d21": -0.3, "d22": 1.7, "d23": 1.9, "d25": -3.4, "d34": 6.1, "d36": -1.4}, "elastic_constants_GPa": {"C11": 91.4, "C12": 48.6, "C13": 22.2, "C22": 129, "C23": 43.1, "C33": 110, "C44": 27.9, "C55": 24.7, "C66": 51.2, "C15": -6.8, "C25": 1.6, "C35": -13.7, "C46": 2.5}}, "ground_state": {"method": "r²SCAN+rVV10", "program": "dft", "energy_above_hull_meV_per_atom": 0, "magnetic_order": "antiferromagnetic"}, "notes_on_the_results": {"notes": ["The longitudinal e is largest in size along (x, y, z) = (−0.16, 0.75, 0.64), at +0.35 C/m². Of that, −0.12 comes from the electrons with the atoms held, and +0.47 from the atoms' shifts.", "A plate's most nearly longitudinal thickness vibration has a coupling k² of up to 1.6%, with the plate's normal along (x, y, z) = (−0.13, 0.69, 0.71). Along it, the static permittivity with the cell held is 7.6, and the stiffness against stretching is 110 GPa. A shear thickness vibration's k² is up to 1.7%, with the normal along c, which is (x, y, z) = (−0.12, 0.00, 0.99). Its motion is along (x, y, z) = (0.00, 1.00, 0.00), with an e of 0.17 C/m² in size and a stiffness at zero field of 27.7 GPa. The static permittivity along that normal is 6.7.", "In a film that its substrate holds in the plane, the transverse coefficient e₃₁,f, which is the charge on its faces for a stretch in the plane, is up to 0.27 C/m² in size, with the film's normal along b. With that normal, e₃₁,f is +0.27 C/m² for a stretch along (x, y, z) = (−0.39, 0.00, 0.92), against −0.03 for one across that. Of the +0.27, −0.24 comes from the electrons with the atoms held, and +0.51 from the atoms' shifts. The harvesting figure e₃₁,f²/ε is up to 0.96 GPa, with the normal along b, where the film's relative permittivity is 8.7.", "In size, the largest longitudinal d is 3.7 pC/N, along (x, y, z) = (−0.17, 0.65, 0.74). The largest voltage coefficient g of a plate with electrodes on its faces, which is d over the free crystal's permittivity, both along its normal, is 54.5 mV m/N, along (x, y, z) = (−0.17, 0.60, 0.78). The largest shear coefficient of any cut is 6.2 pC/N in size, with the field along (x, y, z) = (−0.06, 0.00, 1.00), and the shear in a plane that contains the field. The hydrostatic coefficient, which is the polarisation that an equal pressure on all sides gives, is 3.3 pC/N in size. For a field along the polar axis, in whichever sense gives the larger result, the least of the three principal strain coefficients is −1.2 pC/N.", "For comparison, the crystal was relaxed again and calculated wholly in PBEsol, without dispersion forces. Its volume there is 1.0% larger. Its gap on the k-mesh is then 3.51 eV. That gives a largest longitudinal e of 0.44 C/m² and d of 5.7 pC/N. That relaxation, and any run in PBEsol with phonons or Berry phases, count in this record's times, but not in its values."]}, "run_times": {"this_property": ["r²SCAN+rVV10 finite-difference Γ-point phonons with their ground state (36 atoms, 36 k-points, spin-polarised): 66 min on 16 vCPUs (AMD EPYC).", "r²SCAN+rVV10 single point with Berry-phase polarisation, 122 runs (36 atoms, spin-polarised): from 18 s to 58 s (both of those: 36 k-points) on 16 vCPUs, summing to 59 min.", "HSE06 single point (36 atoms, 8 k-points, spin-polarised): 44 s on 16 vCPUs (AMD EPYC).", "HSE06 DFPT permittivity and Born charges with their ground state (36 atoms, 8 k-points, further k-points of its own for the field's response, spin-polarised): 12 min on 16 vCPUs (AMD EPYC).", "PBEsol single point (36 atoms, 36 k-points, spin-polarised): 17 s on 16 vCPUs (AMD EPYC).", "PBEsol relaxation, 2 runs (36 atoms, spin-polarised): 49 s (120 k-points, 2 steps) and 57 s (36 k-points, 10 steps) on 16 vCPUs (AMD EPYC).", "PBEsol single point with band energies, 3 runs (36 atoms, 120 k-points, spin-polarised): from 56 s (bands at 30 k-points) to 75 s (bands at 112 k-points) on 16 vCPUs (AMD EPYC), summing to 3.3 min.", "PBEsol DFPT Γ-point phonons, permittivity and Born charges with their ground state (36 atoms, 36 k-points, further k-points of its own for the field's response, spin-polarised): 3.7 min on 16 vCPUs (AMD EPYC).", "PBEsol single point with Berry-phase polarisation, 13 runs (36 atoms, 4×4×4 k-mesh, spin-polarised): 18 to 25 s each on 16 vCPUs (AMD EPYC), summing to 4.5 min.", "Together these used 40 vCPU-hours."]}}